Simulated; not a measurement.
{"material": "amorphous SiO₂/largely crystalline HfO₂ with an oxide layer of 75% Sn and 25% Y", "family": "dipole layers between amorphous silica and largely crystalline hafnia", "design": {"dopant": "Sn", "codopant": "Y", "share": 25}, "added_cations_1e14_per_cm2": {"Sn": 5.44, "Y": 1.81}, "method": "Learned potentials made this structure. NEP89 quenched the two films, and PET-MAD relaxed them, and then, with every mass set to 25 u, melted the middle of the stack at 5000 K, held it at 3200 K for 4.5 ps, cooled it to 1400 K in 9 ps and then to 100 K, and relaxed it. r²SCAN at 500 eV (PAW, Γ point, dipole correction) then relaxed it for up to 12 steps, towards 0.12 eV/Å. Atoms tagged 0 stayed where the potentials put them, and those tagged 2 moved as one body. The undoped stacks' and crystalline oxides' values were calculated beforehand in the DFT code, with the same PAW files. A threshold shift is the vacuum step of a blank, which is the same stack with a layer of HfO₂, less this stack's.", "check_against_measurements": "This method missed its check: for six elements, differences between mean shifts were 0.32 V off, where 0.25 was allowed and predicting no change gives 0.44. That supports a large change's direction, and not its size. The other quantities are unchecked. No measured shift was compared for Sn. Measured with Y alone, in other stacks: −0.14 V for 0.1 nm of its oxide, and −0.22 V for 0.7 nm (Zheng et al., IEEE Transactions on Electron Devices, 2022).", "limits": "There is no silicon channel, gate metal or fixed charge, and the layer was put at the interface by hand. The potentials have no explicit long-range electrostatics. PET-MAD's energies favour large dipoles more than r²SCAN's do, so it probably exaggerates differences between layers. The slab's free faces can set its gap. The melt's height is fixed by an assumed volume for each oxide, which the added thickness mostly repeats.", "note": "This is one small glass. Its step scatters from glass to glass by 0.6 to 1.2 V, depending on the layer, so only the mean of many is a prediction. A state's shares are as the DFT code divides it among the atoms, and another division would give other shares.", "zero_of_the_shifts": "The blank only adds HfO₂ to HfO₂, which should shift nothing, yet its vacuum step lies 0.26 ± 0.05 V from that of the stack with no layer, for an unknown cause. So the zero of these shifts is unsure by about that much, and those from the blank were mostly more negative than the measured ones. This layer's mean shift is negative from the blank and positive from the stack with no layer, so the calculation doesn't show which way it moves a threshold.", "threshold_shift_of_all_cells_V": {"mean": -0.056, "standard_error": 0.067, "cells": 123, "mean_from_the_stack_with_no_layer": 0.187}, "r2SCAN": {"vacuum_step_hafnia_less_silica_eV": -1.822, "slab_gap_eV": 2.879, "highest_filled_state_shares": {"O": 0.96, "Si": 0.0, "Hf": 0.03, "Sn": 0.01, "Y": 0.0}, "lowest_empty_state_shares": {"O": 0.55, "Si": 0.02, "Hf": 0.04, "Sn": 0.38, "Y": 0.01}, "threshold_shift_V": 0.457, "largest_force_left_eV_per_angstrom": 1.373, "dopants": {"Sn": {"effective_coordination_number": 5.37, "oxygen_bond_angstrom": 2.061, "share_of_its_oxygens_on_Si": 0.29, "share_of_its_oxygens_on_Hf": 0.64}, "Y": {"effective_coordination_number": 4.87, "oxygen_bond_angstrom": 2.235, "share_of_its_oxygens_on_Si": 0.2, "share_of_its_oxygens_on_Hf": 0.6}}, "Si_O_Si_bridges": 43, "oxygens_on_one_Si": 10, "O_O_bonds": 0}, "structure_from_the_learned_potentials": {"cell_angstrom": [10.5, 10.5, 29.0], "elements": "O O O O O Si Si O Si Si Si Si O O O O O O Si O O O Si O Si Si O Si Si O O O O O O Si O O O O Si O O O O Si Si Si O O O Si Si Si O O O O O O O Si O O O Si O O Si Si O O Hf O O O Hf Hf O O O O Hf O O Hf O O Hf O Hf O O O Hf O O O O O Hf Hf O O O O O O O Hf O O O O O O O Hf Hf Hf Hf O O O O O Hf O O Hf Hf O O Hf Hf O O Hf Hf O Hf Hf O O O Sn O Sn Y O O O O O Sn O O O O Y O Sn O Sn O Sn O", "tags": "00011101110100101100001110110011101000110001010010101100001001111000111112211211212111211122221112222112222221121112112221112222221211211211122111111111111111111111111", "positions_angstrom": [[0.65, 7.372, 8.531], [7.923, 1.244, 8.76], [8.606, 9.774, 5.747], [2.589, 2.732, 13.138], [3.349, 9.805, 10.329], [8.17, 6.45, 9.754], [7.054, 9.508, 6.19], [2.394, 4.218, 15.341], [8.184, 2.83, 9.124], [6.014, 4.469, 10.728], [3.577, 5.791, 7.122], [3.433, 8.104, 15.038], [9.646, 9.429, 8.055], [1.666, 3.479, 5.195], [8.902, 7.878, 10.078], [0.365, 2.667, 7.293], [9.757, 4.833, 12.148], [2.97, 6.621, 11.102], [6.63, 6.561, 6.925], [2.725, 1.775, 6.816], [2.504, 6.864, 6.523], [7.392, 6.573, 8.37], [2.585, 1.158, 12.782], [1.649, 0.92, 11.454], [6.198, 3.741, 13.736], [6.426, 0.661, 8.497], [5.534, 0.616, 9.842], [10.241, 4.449, 10.614], [10.016, 9.482, 6.486], [9.395, 3.806, 5.422], [9.52, 3.047, 10.074], [9.458, 5.485, 9.64], [5.856, 9.462, 11.74], [0.58, 0.2, 6.304], [4.438, 4.646, 10.342], [1.262, 1.297, 7.306], [8.175, 3.65, 7.735], [7.003, 2.709, 5.496], [6.819, 3.42, 9.81], [7.036, 5.823, 10.808], [0.353, 3.848, 6.146], [1.536, 0.612, 8.735], [5.041, 6.431, 7.214], [4.124, 0.82, 12.276], [3.737, 4.37, 6.376], [3.592, 6.672, 12.623], [5.783, 1.675, 5.805], [3.136, 2.977, 5.811], [9.356, 4.813, 15.08], [4.432, 2.27, 5.078], [2.734, 7.641, 13.632], [7.929, 3.869, 6.149], [2.893, 5.283, 10.157], [1.821, 10.412, 10.189], [6.676, 9.743, 7.762], [6.801, 7.912, 6.02], [5.627, 1.62, 7.44], [6.175, 0.134, 5.363], [4.806, 3.465, 14.537], [0.434, 5.36, 6.763], [0.163, 8.031, 6.07], [10.203, 8.49, 9.265], [0.661, 9.273, 10.301], [5.974, 3.767, 12.167], [5.152, 7.056, 12.781], [0.928, 6.899, 6.976], [2.892, 5.455, 8.553], [7.207, 5.324, 6.038], [4.723, 10.397, 11.06], [3.249, 3.867, 14.058], [1.4, 4.545, 10.476], [3.424, 5.143, 13.101], [10.248, 2.332, 18.558], [1.542, 0.036, 21.909], [10.286, 8.141, 23.919], [6.798, 9.089, 19.981], [6.814, 7.606, 18.538], [3.289, 1.453, 22.392], [3.268, 3.866, 20.128], [10.38, 1.087, 20.278], [6.79, 0.083, 23.864], [1.203, 0.765, 18.054], [10.287, 6.701, 22.396], [5.04, 8.802, 18.061], [3.3, 1.227, 16.539], [8.535, 4.956, 19.834], [5.037, 7.816, 22.105], [3.19, 1.099, 20.051], [1.471, 10.152, 19.786], [3.339, 9.077, 19.954], [5.038, 9.289, 23.494], [8.549, 5.287, 21.91], [3.288, 0.084, 23.865], [8.535, 7.813, 22.108], [5.746, 5.815, 16.132], [6.79, 4.289, 16.686], [10.32, 3.834, 20.007], [6.784, 8.142, 23.922], [5.038, 2.567, 22.102], [6.79, 5.332, 23.864], [5.038, 4.039, 23.493], [1.585, 4.902, 19.825], [8.556, 6.45, 18.517], [10.291, 5.332, 23.869], [3.288, 5.334, 23.867], [3.289, 8.143, 23.92], [8.549, 0.036, 21.91], [1.54, 5.286, 21.91], [10.29, 0.081, 23.867], [8.784, 8.729, 15.912], [6.942, 7.295, 16.39], [8.539, 2.564, 22.107], [1.554, 6.086, 18.122], [10.124, 9.06, 19.846], [6.97, 1.712, 16.526], [1.538, 7.814, 22.109], [3.327, 6.438, 20.118], [3.311, 7.64, 18.447], [3.287, 6.704, 22.394], [6.786, 6.703, 22.396], [1.539, 9.289, 23.495], [6.699, 6.413, 20.258], [6.769, 3.89, 19.99], [10.181, 2.728, 16.45], [5.043, 0.04, 21.909], [10.29, 2.892, 23.917], [8.539, 9.288, 23.494], [6.787, 2.893, 23.918], [1.541, 2.564, 22.105], [1.541, 4.038, 23.494], [8.498, 10.257, 19.788], [3.291, 2.892, 23.919], [8.59, 3.596, 18.248], [4.997, 4.911, 19.806], [6.788, 1.454, 22.394], [10.428, 6.368, 20.255], [8.572, 1.148, 18.436], [8.542, 4.038, 23.494], [5.059, 10.176, 19.814], [6.757, 1.169, 20.272], [6.759, 2.395, 18.516], [10.29, 1.451, 22.393], [5.04, 5.289, 21.908], [5.231, 0.91, 18.273], [7.503, 2.875, 14.068], [8.569, 5.66, 13.508], [5.15, 6.186, 18.147], [10.36, 7.479, 18.498], [5.468, 0.156, 16.214], [7.2, 9.688, 14.88], [4.895, 3.418, 18.288], [6.636, 5.293, 14.163], [10.22, 10.048, 15.786], [1.542, 8.609, 18.415], [3.271, 2.258, 18.351], [1.591, 3.437, 18.178], [4.704, 9.086, 14.694], [2.563, 8.905, 16.131], [2.084, 0.338, 14.069], [0.726, 4.841, 16.363], [3.926, 6.786, 15.868], [1.588, 0.177, 16.02], [8.189, 7.597, 13.697], [8.288, 3.153, 15.916], [10.102, 7.248, 16.48], [6.292, 8.578, 13.447], [8.271, 9.026, 17.857]]}, "structure_after_r2SCAN": {"cell_angstrom": [10.5, 10.5, 29.0], "elements": "O O O O O Si Si O Si Si Si Si O O O O O O Si O O O Si O Si Si O Si Si O O O O O O Si O O O O Si O O O O Si Si Si O O O Si Si Si O O O O O O O Si O O O Si O O Si Si O O Hf O O O Hf Hf O O O O Hf O O Hf O O Hf O Hf O O O Hf O O O O O Hf Hf O O O O O O O Hf O O O O O O O Hf Hf Hf Hf O O O O O Hf O O Hf Hf O O Hf Hf O O Hf Hf O Hf Hf O O O Sn O Sn Y O O O O O Sn O O O O Y O Sn O Sn O Sn O", "tags": "00011101110100101100001110110011101000110001010010101100001001111000111112211211212111211122221112222112222221121112112221112222221211211211122111111111111111111111111", "positions_angstrom": [[0.65, 7.372, 8.531], [7.923, 1.244, 8.76], [8.606, 9.774, 5.747], [2.975, 2.323, 13.168], [3.31, 9.614, 10.136], [8.094, 6.438, 9.791], [7.054, 9.508, 6.19], [3.066, 3.837, 15.428], [8.148, 2.835, 9.114], [5.951, 4.389, 10.594], [3.577, 5.791, 7.122], [3.186, 7.836, 14.975], [9.646, 9.429, 8.055], [1.666, 3.479, 5.195], [8.848, 7.875, 10.067], [0.365, 2.667, 7.293], [9.9, 4.874, 12.273], [2.977, 6.522, 11.062], [6.63, 6.561, 6.925], [2.725, 1.775, 6.816], [2.504, 6.864, 6.523], [7.392, 6.573, 8.37], [2.655, 0.847, 12.65], [1.815, 0.908, 11.278], [6.596, 3.502, 13.38], [6.426, 0.661, 8.497], [5.608, 0.372, 9.892], [10.201, 4.451, 10.714], [10.016, 9.482, 6.486], [9.395, 3.806, 5.422], [9.4, 3.078, 10.169], [9.398, 5.491, 9.762], [5.588, 8.769, 11.546], [0.58, 0.2, 6.304], [4.335, 4.486, 10.355], [1.262, 1.297, 7.306], [8.175, 3.65, 7.735], [7.003, 2.709, 5.496], [6.684, 3.396, 9.576], [6.87, 5.78, 10.71], [0.353, 3.848, 6.146], [1.536, 0.612, 8.735], [5.041, 6.431, 7.214], [4.165, 0.271, 12.302], [3.737, 4.37, 6.376], [3.4, 6.351, 12.619], [5.783, 1.675, 5.805], [3.136, 2.977, 5.811], [9.642, 3.935, 14.988], [4.432, 2.27, 5.078], [2.535, 7.341, 13.548], [7.929, 3.869, 6.149], [2.835, 5.18, 10.124], [1.825, 10.313, 10.089], [6.676, 9.743, 7.762], [6.801, 7.912, 6.02], [5.627, 1.62, 7.44], [6.175, 0.134, 5.363], [5.124, 3.573, 14.188], [0.434, 5.36, 6.763], [0.163, 8.031, 6.07], [10.157, 8.46, 9.261], [0.623, 9.25, 10.292], [6.056, 3.473, 11.908], [4.976, 6.396, 13.122], [0.928, 6.899, 6.976], [2.892, 5.455, 8.553], [7.207, 5.324, 6.038], [4.702, 10.001, 10.93], [3.5, 3.614, 13.893], [1.352, 4.471, 10.426], [2.976, 4.806, 12.921], [10.145, 1.329, 18.283], [1.414, -1.031, 21.48], [10.158, 7.074, 23.49], [6.707, 8.086, 19.664], [6.694, 6.722, 18.136], [3.162, 0.385, 21.964], [3.174, 2.879, 19.656], [10.235, 0.036, 19.894], [6.663, -0.984, 23.435], [1.152, -0.102, 17.79], [10.16, 5.634, 21.967], [4.921, 7.721, 17.974], [3.008, 0.985, 16.141], [8.459, 4.061, 19.376], [4.91, 6.748, 21.676], [3.169, 0.104, 19.675], [1.33, 9.066, 19.34], [3.124, 8.116, 19.567], [4.911, 8.222, 23.065], [8.422, 4.22, 21.481], [3.161, -0.984, 23.436], [8.408, 6.746, 21.679], [5.514, 5.177, 15.693], [6.861, 3.905, 16.199], [10.156, 2.82, 19.683], [6.657, 7.074, 23.493], [4.91, 1.5, 21.673], [6.662, 4.265, 23.436], [4.911, 2.971, 23.064], [1.403, 3.971, 19.427], [8.453, 5.513, 17.971], [10.164, 4.265, 23.44], [3.161, 4.266, 23.438], [3.162, 7.076, 23.491], [8.422, -1.032, 21.481], [1.413, 4.218, 21.481], [10.163, -0.986, 23.438], [8.452, 8.38, 15.526], [6.597, 6.75, 15.959], [8.411, 1.497, 21.678], [1.165, 5.045, 17.62], [10.011, 8.024, 19.335], [6.926, 1.152, 16.174], [1.41, 6.747, 21.68], [3.134, 5.379, 19.682], [3.222, 6.649, 18.05], [3.159, 5.636, 21.966], [6.658, 5.636, 21.967], [1.411, 8.221, 23.066], [6.617, 5.374, 19.784], [6.752, 2.882, 19.559], [10.325, 1.583, 16.053], [4.916, -1.027, 21.48], [10.163, 1.824, 23.488], [8.411, 8.22, 23.066], [6.659, 1.826, 23.489], [1.414, 1.497, 21.676], [1.413, 2.97, 23.065], [8.384, 9.221, 19.39], [3.163, 1.825, 23.49], [8.595, 2.691, 17.732], [4.944, 3.931, 19.355], [6.66, 0.387, 21.965], [10.246, 5.366, 19.796], [8.466, 0.208, 18.084], [8.414, 2.97, 23.065], [4.93, 9.192, 19.356], [6.571, 0.118, 19.84], [6.684, 1.347, 18.193], [10.162, 0.384, 21.964], [4.912, 4.221, 21.479], [5.139, -0.12, 17.656], [7.522, 2.275, 13.8], [9.085, 5.608, 13.986], [4.962, 5.201, 17.694], [10.17, 6.519, 17.807], [5.121, 0.188, 15.436], [6.934, 9.419, 14.558], [4.901, 2.437, 17.893], [7.181, 4.955, 13.77], [9.955, 9.539, 15.442], [1.396, 7.548, 17.906], [3.207, 1.381, 18.138], [1.456, 2.474, 17.925], [4.53, 8.692, 14.565], [2.257, 8.774, 15.835], [1.828, 0.091, 13.77], [1.027, 3.525, 16.024], [3.605, 6.528, 15.88], [1.207, -0.069, 15.667], [8.189, 7.403, 13.596], [8.3, 2.531, 15.669], [9.656, 6.656, 15.685], [6.121, 8.052, 13.325], [8.128, 8.157, 17.553]]}, "run_times": ["melt and quench of 2 cells with the learned potential PET-MAD, 64 runs (167 atoms): 2,192 to 5,399 s each on 4 vCPUs (AMD EPYC, Intel Xeon).", "r²SCAN relaxation, 127 runs (167 atoms): 117 to 1,279 s each on 16 vCPUs (AMD EPYC, Intel Xeon).", "HSE06 single point, 4 runs (167 atoms): 496 to 995 s each on 16 vCPUs (AMD EPYC, Intel Xeon)."]}